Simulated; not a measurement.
{"formula": "AgB3O5", "space_group": "Pna2_1", "property": "surface energy and band edges", "of": {"face": "(0 1 0)", "termination": "BO, with O at 0.80 Å beneath it as cut"}, "method": {"name": "r²SCAN on a slab, with HSE06 for the band edges that are marked so", "program": "dft", "known_error": "In our tests on ten faces, ionisation energies were on average 0.4 eV off in HSE06 and 0.8 in r²SCAN, and up to 1.1 and 1.7 too low (MgO), and seven faces' affinities 0.3 and 0.4 eV off on average, and up to 0.9 and 1.2; the surface energy is untested."}, "notes": ["The cut parts groups that share a corner in the crystal, and leaves the bridging O on only one of them. Such a face may bond again in a way that wasn't found, and lie much lower.", "The band edges are the crystal's own, and leave out the face's states in the gap.", "The cut parts a slightly buckled plane of atoms, and a face that ends in the whole plane can have very different values.", "The slab is bare and stoichiometric. A learned potential (PET-OMat) chose its cut and starting positions, from which r²SCAN relaxed it, with its middle held. A reconstruction may have been missed.", "The remaining notes are on the crystal's structure and ground state.", "r²SCAN puts Cu's and Ag's filled d levels too high, so such a compound's gap is typically 0.8 to 1.5 eV too narrow, and can close."], "caution": "Some of these results are doubtful; see the notes after them.", "values": {"surface_energy_J_per_m2": 1.38, "ionisation_energy_eV": 6.66, "electron_affinity_eV": 3.95, "ionisation_energy_hse06_eV": 7.61, "electron_affinity_hse06_eV": 3.6, "gap_at_face_eV": 2.44, "filled_surface_states_above_valence_top_eV": 0.27, "tensile_surface_stress_averaged_over_directions_N_per_m": 0.1, "outer_atoms_move_out_from_slab_middle_A": {"B": 0.01, "O": 0.07}}, "structure": {"cell": {"a": 10.349, "b": 8.317, "c": 3.874}, "sites": [["Ag", "4a", 0.0776, 0.0877, 0], ["B", "4a", 0.028, 0.3981, 0.4226], ["B", "4a", 0.1636, 0.7447, 0.1554], ["B", "4a", 0.1861, 0.4584, 0.9647], ["O", "4a", 0.035, 0.7448, 0.0617], ["O", "4a", 0.0727, 0.5072, 0.7214], ["O", "4a", 0.1324, 0.3518, 0.2137], ["O", "4a", 0.2058, 0.8882, 0.2849], ["O", "4a", 0.2352, 0.6095, 0.1166]], "relaxed_in": "r²SCAN", "starting_structure": "a calculated one from the Materials Project", "slab": {"atoms": 108, "thickness_A": 24.9, "surface_cell": {"a": 3.87, "b": 10.35, "gamma": 90.0}}}, "ground_state": {"method": "r²SCAN", "program": "dft", "energy_above_hull_meV_per_atom": 7, "magnetic_order": "none"}, "notes_on_the_results": {"notes": ["Relaxing moves O atoms by up to 1.4 Å, so the values are of a face that has rearranged, and may no longer end as it was cut.", "The cut breaks 10.0 Ag–O (2.41 to 2.49 Å) and 5.0 B–O (1.37 Å) bonds per nm², besides 10.0 Ag–O (2.83 to 2.90 Å) contacts, for the two new faces together.", "The remaining notes are on the crystal's structure and ground state.", "The crystal lies 7 meV per atom above another structure of this formula, one built by analogy with a form of LiB₃O₅, in space group Pna2_1 too but 11% larger in volume."]}, "run_times": {"this_property": ["The learned potential PET-OMat, first guess at the structure, which DFT may not use (36 atoms): 16 s on 4 vCPUs (AMD EPYC).", "The learned potential PET-OMat, screening and relaxations of candidate slabs, 8 runs: from 10 s (at most 128 atoms) to 17 min (at most 200 atoms, 6 faces) on 16 vCPUs, summing to 43 min.", "r²SCAN single point, 14 runs: from 12 s (36 atoms, 18 k-points, cell with vacuum) to 12 min (216 atoms, 30 k-points, cell with vacuum) on 16 vCPUs (AMD EPYC), summing to 43 min.", "r²SCAN single point, 6 runs (36 atoms): from 21 s (8 k-points, cell with vacuum) to 40 s (54 k-points) on 4 vCPUs (AMD EPYC), summing to 2.9 min.", "r²SCAN relaxation in a fixed cell, 4 runs (10 k-points, cell with vacuum): from 26 s (36 atoms, 10 steps) to 81 s (108 atoms, 12 steps) on 16 vCPUs (AMD EPYC), summing to 3.0 min.", "r²SCAN single point with band energies, 2 runs (cell with vacuum): 69 s (72 atoms, 18 k-points, bands at 35 k-points) and 1.7 min (108 atoms, 12 k-points, bands at 26 k-points) on 16 vCPUs (AMD EPYC).", "r²SCAN single point with band energies, 2 runs (36 atoms, bands at 1 k-point): 19 s (30 k-points) and 20 s (32 k-points) on 4 vCPUs (AMD EPYC).", "HSE06 single point with band energies (36 atoms, 32 k-points, bands at 1 k-point): 70 s on 16 vCPUs (AMD EPYC).", "HSE06 single point, 2 runs (8 k-points, cell with vacuum): 44 s (36 atoms) and 2.3 min (72 atoms) on 16 vCPUs (AMD EPYC).", "Together these used 26 vCPU-hours.", "These runs were for 5 cuts of its faces together."]}}